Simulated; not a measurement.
{"fragment": "WH2Cp2", "formula": "WC10H12", "abbreviations": {"Cp": "cyclopentadienyl, C5H5"}, "face": "W(110)", "about": "Part of a network of reactions for the thermal atomic layer deposition of W on itself. The slab was cut from the crystal at rev-vdW-DF2's lattice (a = 3.172 Å), and is 6.7 Å thick, with its lowest 50% of atoms held. In rev-vdW-DF2's tests of this slab with Cl, CO and an adatom, a finer k-mesh than the energies' moved an energy of adsorption by up to 0.04 eV (2.1%), a wider cell (where the site was the same) by 0.010 eV (0.5%), and more held layers by 0.02 eV (0.8%), where the percentages are of those energies' mean size.", "method": "Plane-wave PAW DFT. rev-vdW-DF2 made the structures and vibrations, from starts that learned potentials proposed, and r²SCAN+rVV10, optB88-vdW and RPBE are single points on those structures. optB88-vdW is close kin to rev-vdW-DF2, so their agreement shows little, and RPBE has no dispersion, so it binds large fragments too weakly. A star marks what is adsorbed. Each fragment is alone in its cell on a clean face, where a film that grows is crowded and rough. Energies are electronic, with no zero-point energy unless they say so. The slab is W100, with its lowest 50 atoms held, in a cell of 1.78 nm² by 25 Å, with a dipole correction. Its k-mesh is 2×2 shifted for structures and 3×3 shifted for energies, which are extrapolated from a Gaussian smearing of 0.2 eV. Each energy had a search for lower electronic states. rev-vdW-DF2's also tested for a magnet, and the other methods have spin only where it found one. Free molecules and solids were relaxed in rev-vdW-DF2 too, in cells and meshes of their own, and each method has one cutoff for them and the slab. Atoms count as bonded within 1.22 times the sum of their covalent radii plus 0.1 Å, and hollows of different stacking aren't told apart. Wavenumbers are with the slab held still, so by the reduced mass the stretch of a bond to one of its atoms is too low, by up to about half where that atom is much the lighter.", "search": "The learned potential PET-MAD relaxed 112 starts, which were made by bringing the free molecule down onto the face, and as that could put its centre on the slab, 72 more that were docked. It then tried 96 changes to the lowest. Another learned potential relaxed 144 more starts. DFT relaxed 5 of the proposed structures. Its state came from none of those searches' starts, but from a second search or a saddle's descent.", "known_errors": ["Against 9 binding energies of H, O and small molecules on Ru, Rh and Ir, derived from measurements, the mean absolute error was 0.33 eV (29% of the mean size) in rev-vdW-DF2, 0.49 (43%) in r²SCAN+rVV10, 0.33 (29%) in optB88-vdW and 0.29 (25%) in RPBE. In rev-vdW-DF2, all of them were too strong. RPBE's error is mostly that of NH₃ and two alkanes, which it binds too weakly or not at all. In rev-vdW-DF2, 7 differences between them of over 0.2 eV (0.61 on average) were 25% off, and 100% had the right sign. So rev-vdW-DF2 missed our pass mark (0.2 eV and 25%, with differences under 50% off and 85% right in sign). Trends between faces are barely tested. No measured case had a halogen, a precursor or a large ligand, or was on Mo or a compound.", "In all 26 whole reactions that were checked against tabulated enthalpies (of metal halides, carbonyls and RuO₄), all four methods put the way from the gaseous precursor to the film too far uphill, by a mean 1.6 to 1.9 eV a molecule (47% to 57% of the mean size). Their spread doesn't show this error, and how it's shared among the steps is unknown.", "A random 75 early fragments were searched again, about three times as hard and from another seed. In rev-vdW-DF2 that found a state over 0.1 eV lower (3% of a mean formation energy) in 6 of them, by at most 0.8 eV. The larger ones among them had had about 50 to 65 starts on PET-MAD, where later ones have 112."], "first_starts_that_became_something_else_on_PET-MAD": {"WH(cyclo[CCHCHCHCH])(Cp)* + 2 H*": 9, "WH2(cyclo[CCHCHCHCH])(Cp)* + H*": 6, "WHCp2* + H*": 1}, "adsorption_energy_eV": {"reaction": "WH2Cp2(g) → WH2Cp2*", "rev-vdW-DF2": -5.02, "r²SCAN+rVV10": -5.53, "optB88-vdW": -4.8, "RPBE": -2.82, "range": "2.71 eV, 60% of their mean size (0.73 eV without RPBE)", "signs": "agree"}, "formation_energy_eV": {"reaction": "W(solid) + 10 CH4(g) → WH2Cp2* + 14 H2(g)", "rev-vdW-DF2": 7.15, "r²SCAN+rVV10": 8.08, "optB88-vdW": 7.34, "RPBE": 10.68, "range": "3.53 eV, 42% of their mean size (0.93 eV without RPBE)", "signs": "agree"}, "desorption": {"about": "Whole, by detailed balance with an ideal gas, assuming that every collision sticks with no barrier, on 15 sites a nm². It may react sooner. The adsorbate's atoms vibrate harmonically on a rigid slab, with imaginary modes and those under 50 cm⁻¹ raised to that, which understates the entropy of what is loosely bound.", "°C": [200, 300, 400], "rev-vdW-DF2_zero_point_change_on_adsorbing_eV": -0.15, "free_energy_of_adsorption_at_10_Pa_eV": {"rev-vdW-DF2": [-3.74, -3.45, -3.17], "r²SCAN+rVV10": [-4.25, -3.96, -3.68], "optB88-vdW": [-3.52, -3.24, -2.96], "RPBE": [-1.54, -1.25, -0.97]}, "log10_rate_constant_per_s": {"rev-vdW-DF2": [-36.2, -26.7, -20.1], "r²SCAN+rVV10": [-41.6, -31.2, -24.0], "optB88-vdW": [-33.9, -24.9, -18.5], "RPBE": [-12.7, -7.4, -3.7], "range": [28.9, 23.8, 20.3], "range_without_RPBE": [7.7, 6.3, 5.5]}}, "in_rev-vdW-DF2": {"bonded": "W to 4 W; C to 3 W; C to 1 W (×3); C to 2 W; H to 1 W (×2)", "bonds_to_the_slab_Å": {"W1–W(s)": [2.57, 2.79, 3.06, 3.07], "C12–W(s)": [2.36, 2.48, 2.53], "C14–W(s)": [2.15], "C16–W(s)": [2.54, 2.57], "C18–W(s)": [2.28], "C20–W(s)": [2.23], "H22–W(s)": [1.94], "H23–W(s)": [1.95]}, "own_bonds_Å": {"W1–C2": 2.35, "W1–C4": 2.36, "C2–C4": 1.43, "W1–C6": 2.38, "C4–C6": 1.43, "W1–C8": 2.38, "C6–C8": 1.42, "W1–C10": 2.36, "C2–C10": 1.43, "C8–C10": 1.42, "C12–C14": 1.49, "C14–C16": 1.46, "C16–C18": 1.46, "W1–C20": 2.36, "C12–C20": 1.54, "C18–C20": 1.51, "W1–H22": 1.83, "W1–H23": 1.83}, "bader_charge_e": -1.32, "bader_charges_e": {"W1": 1.01, "C2": -0.14, "C4": -0.14, "C6": -0.12, "C8": -0.13, "C10": -0.13, "C12": -0.38, "C14": -0.23, "C16": -0.21, "C18": -0.23, "C20": -0.4}, "work_function_eV": {"clean": 5.04, "with_it": 4.04}, "d_band_centre_of_the_bonded_atoms_when_clean_eV": 0.01, "largest_move_of_a_slab_atom_Å": 0.12, "wavenumbers_cm-1": "48 54 79 104 113 146 170 198 206 223 300 304 319 334 383 439 573 582 589 633 665 687 698 724 767 802 807 816 820 823 827 861 878 896 901 931 950 965 976 988 995 1013 1042 1048 1075 1105 1115 1125 1150 1211 1239 1252 1277 1342 1349 1355 1402 1412 1490 2735 2842 3055 3075 3087 3119 3126 3130 3151 3155", "poses_and_their_eV_above_it_on_the_structures_mesh": [["W to 4 W; C to 3 W; C to 1 W (×3); C to 2 W; H to 1 W (×2)", 0.0], ["W to 4 W; C to 2 W; C to 1 W (×3); C to 3 W; H to 1 W (×2)", 0.43], ["W to 4 W; C to 1 W (×2); C to 2 W (×2); C to 3 W; H to 1 W; H to 2 W", 0.45]], "structure_Å": "W1 0.00 0.00 2.16; C2 -1.74 -1.06 3.34; H3 -2.73 -1.20 2.92; C4 -0.66 -1.99 3.26; H5 -0.69 -2.97 2.79; C6 0.44 -1.44 4.00; H7 1.41 -1.91 4.12; C8 0.04 -0.19 4.54; H9 0.65 0.47 5.14; C10 -1.30 0.06 4.13; H11 -1.90 0.93 4.37; C12 1.32 3.33 1.83; H13 0.39 3.84 2.19; C14 2.59 4.01 2.20; H15 2.63 4.89 2.83; C16 3.60 2.96 2.22; H17 4.60 3.13 2.63; C18 2.96 1.65 2.21; H19 3.39 0.81 2.76; C20 1.47 1.85 2.25; H21 1.02 1.76 3.26; H22 1.68 -0.70 1.95; H23 -1.13 1.43 1.97; W(s) 1.95 -1.12 0.08; W(s) 1.07 1.52 0.08; W(s) -0.82 -1.13 0.01; W(s) -1.71 1.50 0.11; W(s) 0.07 4.13 0.00; W(s) 2.88 4.11 0.07; W(s) 3.83 1.51 0.11"}, "doubts": ["Some of these results are doubtful; see the notes after them."], "notes_on_the_results": {"doubts": ["It has a ring that lies on the slab, and holds its W by only one carbon, so it's well on the way to splitting.", "In DFT 2 of its 5 starts didn't stay whole, and the lowest of those became WHCp2* + H*, so this minimum may be a high and short-lived one, whose energy is no guide to how strongly the face binds it."]}, "run_times": ["a search for a fragment's poses with the learned potential PET-MAD (123 atoms): 2,678 s on 16 vCPUs (Intel Xeon).", "relaxations with a learned potential, and not DFT (123 atoms): 36 s on one shared H100.", "rev-vdW-DF2 relaxation of a slab, 6 runs (100 to 123 atoms): 89 to 1,303 s each on 16 vCPUs (AMD EPYC, Intel Xeon).", "rev-vdW-DF2 single point on a slab, with a search for lower electronic states, 3 runs (100 to 123 atoms): 66 to 1,211 s each on 16 vCPUs (AMD EPYC, Intel Xeon).", "r²SCAN+rVV10 single point on a slab, with a search for lower electronic states, 2 runs (100 to 123 atoms): 385 to 973 s each on 16 vCPUs (AMD EPYC, Intel Xeon).", "optB88-vdW single point on a slab, with a search for lower electronic states, 2 runs (100 to 123 atoms): 130 to 649 s each on 16 vCPUs (AMD EPYC, Intel Xeon).", "RPBE single point on a slab, with a search for lower electronic states, 2 runs (100 to 123 atoms): 159 to 199 s each on 16 vCPUs (Intel Xeon).", "rev-vdW-DF2 force constants of an adsorbate by finite differences in the DFT code, 4 runs (123 atoms): 1,435 to 2,613 s each on 16 vCPUs (AMD EPYC, Intel Xeon)."]}